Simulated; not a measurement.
{"material": "β-Al₀.₇₅Ga₁.₂₅O₃/β-Al₀.₇₅In₀.₂₅GaO₃ on β-Ga₂O₃(010)", "family": "junctions of β-Ga₂O₃'s alloys", "design": {"substrate": "beta-Ga2O3", "face": "010", "first": "beta-Al0.75Ga1.25O3", "second": "beta-Al0.75In0.25GaO3"}, "junction": "β-Al₀.₇₅Ga₁.₂₅O₃/β-Al₀.₇₅In₀.₂₅GaO₃ on β-Ga₂O₃(010)", "structure": "β-gallia", "substrate": "β-Ga₂O₃", "face": "(010)", "method": {"program": "dft", "version": "0.2.0 for most permittivities and relaxations of superlattices", "settings": "PAW at 520 eV. Each layer is relaxed in r²SCAN as a strained bulk crystal. Its band edges are those of a dielectric-dependent hybrid, which is PBE0 with its share of exact exchange set once to the inverse of the layer's electronic permittivity in r²SCAN. r²SCAN adds the shifts from a finer k-mesh and from spin–orbit coupling. The potentials at the atoms of an r²SCAN superlattice line up the two layers, whose middles are held while the interfaces relax, and the barriers are the mean of its two interfaces'."}, "check_against_measurements": {"summary": "The barrier for electrons was compared with 10 measured junctions of β-(Al,Ga)₂O₃ on β-Ga₂O₃ (Bhuiyan et al., 2020, 2021 and 2023; Wakabayashi et al., 2018), each a valence offset from photoemission plus measured gaps, with up to 52% Al, which was rounded to eighths. Its mean error was 0.07 eV in a value and 0.12 eV in a change between two junctions, but nine of the ten come from one laboratory and are uncertain by 0.15 to 0.2 eV, and four are on (100), which isn't offered here since its calculated value depends by up to 0.2 eV on where the alloy's cell is cut. The barrier for holes, on which the type of alignment rests, failed its check, and the face's effect, alloys with In or more Al, other substrates and the gaps are unchecked.", "properties": {"barrier for electrons": {"bar": "met", "least_change_taken_as_resolved": "0.2 eV"}}, "failed": {"barrier for holes": "an error in a change of 0.133 eV, against a bar of 0.06 and 0.125 for predicting no change"}}, "warnings": "An alloy is one small ordered cell, the interfaces are undoped, and the atoms don't vibrate. Whether a layer could be grown, or would relax its strain, separate or take another structure, is untested.", "definitions": "The barrier for electrons is the second layer's conduction edge less the first's, and that for holes is the first's valence edge less the second's. Of the four methods, the last is the result, and the only one that the check against measurements speaks of. The substrate only sets the lattice in the plane. Strain is positive under tension, against a lattice that in an alloy is interpolated linearly between calculated ones.", "barriers_from_the_first_layer_into_the_second_eV": {"r²SCAN": {"electrons": -0.21, "holes": 0.046}, "HSE06": {"electrons": -0.229, "holes": 0.023}, "dielectric-dependent hybrid": {"electrons": -0.241, "holes": 0.0}, "that hybrid with spin–orbit coupling": {"electrons": -0.241, "holes": 0.001}}, "calculated_alignment": "between straddling and staggered, as one barrier is under 0.1 eV", "layers": [{"material": "β-Al₀.₇₅Ga₁.₂₅O₃", "is_an_ordered_model_of_an_alloy": true, "strains_along_the_cell_vectors_in_the_plane_percent": [1.24, 1.39], "principal_strains_in_the_plane_percent": [1.22, 1.45], "strain_along_the_growth_percent": -1.25, "mean_bonds_A": {"Al–O": 1.943, "Ga–O": 1.996, "Ga–O in tetrahedra": 1.851}, "electronic_permittivity_r2scan": 3.47, "share_of_exact_exchange": 0.288, "orbitals_of_the_edges_r2scan": {"valence": {"O 2p": 0.985, "Ga 4p": 0.005}, "conduction": {"O 2s": 0.302, "O 2p": 0.054, "Al 3s": 0.13, "Ga 4s": 0.495, "Ga 4p": 0.018}}, "gap_eV": {"r²SCAN": 3.505, "HSE06": 4.651, "dielectric-dependent hybrid": 5.781, "that hybrid with spin–orbit coupling": 5.781}, "structure_before_relaxing_A": {"symbols": ["O", "O", "O", "O", "O", "O", "O", "O", "O", "O", "O", "O", "Al", "Al", "Al", "Ga", "Ga", "Ga", "Ga", "Ga"], "cell": [[5.809, 0.0, 0.0], [-2.925066, 11.899769, 0.0], [0.0, 0.0, 2.967325]], "positions": [[0.156354, 1.963462, 0.0], [2.764431, 2.05866, 0.0], [0.04208, 5.902285, 0.0], [2.841854, 5.997484, 0.0], [0.119503, 9.841109, 0.0], [2.72758, 9.936307, 0.0], [4.304387, 0.047599, 1.483662], [1.582036, 3.891225, 1.483662], [4.190113, 3.986423, 1.483662], [-1.306179, 7.913346, 1.483662], [1.301898, 8.008545, 1.483662], [-1.420453, 11.85217, 1.483662], [2.990452, 4.045922, 0.0], [-0.106518, 7.853848, 0.0], [1.356015, 1.903963, 1.483662], [1.527919, 9.995806, 1.483662], [4.354899, 1.070979, 0.0], [-1.470965, 10.82879, 0.0], [-0.008432, 4.878905, 1.483662], [2.892366, 7.020864, 1.483662]]}, "structure_after_relaxing_A": {"symbols": ["O", "O", "O", "O", "O", "O", "O", "O", "O", "O", "O", "O", "Al", "Al", "Al", "Ga", "Ga", "Ga", "Ga", "Ga"], "cell": [[5.809, 0.0, 0.0], [-2.925066, 11.899769, 0.0], [0.0, 0.0, 2.95376]], "positions": [[0.21836, 1.962715, 0.0], [2.754704, 2.111545, -0.0], [0.033759, 5.935364, -0.0], [2.833933, 5.91884, 0.0], [0.085036, 9.783703, 0.0], [2.744145, 9.946777, -0.0], [4.305986, 0.058262, 1.47688], [1.589529, 3.864084, 1.47688], [4.138182, 4.002829, 1.47688], [-1.268801, 7.844284, 1.47688], [1.271935, 7.977441, 1.47688], [-1.406892, 11.941722, 1.47688], [2.953981, 4.054633, -0.0], [-0.094406, 7.811038, 0.0], [1.396392, 1.922382, 1.47688], [1.501408, 10.006443, 1.47688], [4.375224, 1.144055, -0.0], [-1.46109, 10.853336, -0.0], [-0.026263, 4.848927, 1.47688], [2.89422, 7.009311, 1.47688]]}}, {"material": "β-Al₀.₇₅In₀.₂₅GaO₃", "is_an_ordered_model_of_an_alloy": true, "strains_along_the_cell_vectors_in_the_plane_percent": [0.33, -0.11], "principal_strains_in_the_plane_percent": [-0.4, 0.45], "strain_along_the_growth_percent": -0.47, "mean_bonds_A": {"In–O": 2.131, "Al–O": 1.947, "Ga–O in tetrahedra": 1.845}, "electronic_permittivity_r2scan": 3.49, "share_of_exact_exchange": 0.286, "orbitals_of_the_edges_r2scan": {"valence": {"O 2p": 0.982, "Ga 3d": 0.01}, "conduction": {"O 2s": 0.293, "O 2p": 0.073, "In 5s": 0.152, "Al 3s": 0.122, "Ga 4s": 0.344, "Ga 4p": 0.009}}, "gap_eV": {"r²SCAN": 3.34, "HSE06": 4.446, "dielectric-dependent hybrid": 5.54, "that hybrid with spin–orbit coupling": 5.541}, "structure_before_relaxing_A": {"symbols": ["O", "O", "O", "O", "O", "O", "O", "O", "O", "O", "O", "O", "In", "Al", "Al", "Al", "Ga", "Ga", "Ga", "Ga"], "cell": [[5.809, 0.0, 0.0], [-2.925066, 11.899769, 0.0], [0.0, 0.0, 3.036584]], "positions": [[0.156354, 1.963462, 0.0], [2.764431, 2.05866, 0.0], [0.04208, 5.902285, 0.0], [2.841854, 5.997484, 0.0], [0.119503, 9.841109, 0.0], [2.72758, 9.936307, 0.0], [4.304387, 0.047599, 1.518292], [1.582036, 3.891225, 1.518292], [4.190113, 3.986423, 1.518292], [-1.306179, 7.913346, 1.518292], [1.301898, 8.008545, 1.518292], [-1.420453, 11.85217, 1.518292], [2.990452, 4.045922, 0.0], [-0.106518, 7.853848, 0.0], [1.356015, 1.903963, 1.518292], [1.527919, 9.995806, 1.518292], [4.354899, 1.070979, 0.0], [-1.470965, 10.82879, 0.0], [-0.008432, 4.878905, 1.518292], [2.892366, 7.020864, 1.518292]]}, "structure_after_relaxing_A": {"symbols": ["O", "O", "O", "O", "O", "O", "O", "O", "O", "O", "O", "O", "In", "Al", "Al", "Al", "Ga", "Ga", "Ga", "Ga"], "cell": [[5.809, 0.0, 0.0], [-2.925066, 11.899769, 0.0], [0.0, 0.0, 3.022739]], "positions": [[0.15985, 1.788533, 0.0], [2.67447, 1.894332, 0.0], [0.103557, 6.046515, 0.0], [2.884004, 6.193272, 0.0], [0.131325, 9.831869, 0.0], [2.664184, 9.924604, 0.0], [4.281966, -0.064807, 1.511369], [1.447358, 3.770588, 1.511369], [4.373419, 3.959601, 1.511369], [-1.195848, 7.972576, 1.511369], [1.287106, 8.108012, 1.511369], [-1.465964, 11.813845, 1.511369], [2.966669, 4.07, 0.0], [-0.04586, 7.923644, 0.0], [1.293832, 1.773036, 1.511369], [1.485024, 10.006735, 1.511369], [4.314647, 0.98351, 0.0], [-1.50261, 10.774258, 0.0], [0.042886, 4.99252, 1.511369], [2.939327, 7.235049, 1.511369]]}}], "superlattice": {"thicknesses_A": {"β-Al₀.₇₅Ga₁.₂₅O₃": 10.3, "β-Al₀.₇₅In₀.₂₅GaO₃": 10.6}, "atoms_held": [2, 5, 9, 12, 16, 19, 22, 25, 29, 32, 36, 39, 44, 47, 50, 53, 58, 61, 64, 67, 71, 74, 78, 81, 85, 88, 93, 96, 100, 103, 107, 110, 113, 116, 121, 124, 127, 130, 135, 138], "structure_before_relaxing_A": {"symbols": ["O", "O", "O", "O", "O", "O", "O", "O", "O", "O", "O", "O", "O", "O", "O", "O", "O", "O", "O", "O", "O", "O", "O", "O", "O", "O", "O", "O", "O", "O", "O", "O", "O", "O", "O", "O", "O", "O", "O", "O", "O", "O", "Al", "Al", "Al", "Al", "Al", "Al", "Al", "Al", "Al", "Al", "Ga", "Ga", "Ga", "Ga", "Ga", "Ga", "Ga", "Ga", "Ga", "Ga", "Ga", "Ga", "Ga", "Ga", "Ga", "Ga", "Ga", "Ga", "O", "O", "O", "O", "O", "O", "O", "O", "O", "O", "O", "O", "O", "O", "O", "O", "O", "O", "O", "O", "O", "O", "O", "O", "O", "O", "O", "O", "O", "O", "O", "O", "O", "O", "O", "O", "O", "O", "O", "O", "O", "O", "In", "In", "In", "Al", "Al", "Al", "Al", "Al", "Al", "Al", "Al", "Al", "Al", "Al", "Ga", "Ga", "Ga", "Ga", "Ga", "Ga", "Ga", "Ga", "Ga", "Ga", "Ga", "Ga", "Ga", "Ga"], "cell": [[5.809, 0.0, 0.0], [-2.925066, 11.899769, 0.0], [0.0, 0.0, 20.917746]], "positions": [[0.21836, 1.962715, 0.0], [0.21836, 1.962715, 2.95376], [0.21836, 1.962715, 5.90752], [0.21836, 1.962715, 8.86128], [2.754704, 2.111545, 2.95376], [2.754704, 2.111545, 5.90752], [2.754704, 2.111545, 8.86128], [0.033759, 5.935364, 0.0], [0.033759, 5.935364, 2.95376], [0.033759, 5.935364, 5.90752], [0.033759, 5.935364, 8.86128], [2.833933, 5.91884, 2.95376], [2.833933, 5.91884, 5.90752], [2.833933, 5.91884, 8.86128], [0.085036, 9.783703, 0.0], [0.085036, 9.783703, 2.95376], [0.085036, 9.783703, 5.90752], [0.085036, 9.783703, 8.86128], [2.744145, 9.946777, 2.95376], [2.744145, 9.946777, 5.90752], [2.744145, 9.946777, 8.86128], [4.305986, 0.058262, 1.47688], [4.305986, 0.058262, 4.43064], [4.305986, 0.058262, 7.3844], [1.589529, 3.864084, 1.47688], [1.589529, 3.864084, 4.43064], [1.589529, 3.864084, 7.3844], [1.589529, 3.864084, 10.33816], [4.138182, 4.002829, 1.47688], [4.138182, 4.002829, 4.43064], [4.138182, 4.002829, 7.3844], [-1.268801, 7.844284, 1.47688], [-1.268801, 7.844284, 4.43064], [-1.268801, 7.844284, 7.3844], [-1.268801, 7.844284, 10.33816], [1.271935, 7.977441, 1.47688], [1.271935, 7.977441, 4.43064], [1.271935, 7.977441, 7.3844], [1.518174, 0.041953, 1.47688], [1.518174, 0.041953, 4.43064], [1.518174, 0.041953, 7.3844], [1.518174, 0.041953, 10.33816], [2.953981, 4.054633, 0.0], [2.953981, 4.054633, 2.95376], [2.953981, 4.054633, 5.90752], [2.953981, 4.054633, 8.86128], [-0.094406, 7.811038, 2.95376], [-0.094406, 7.811038, 5.90752], [-0.094406, 7.811038, 8.86128], [1.396392, 1.922382, 1.47688], [1.396392, 1.922382, 4.43064], [1.396392, 1.922382, 7.3844], [1.501408, 10.006443, 1.47688], [1.501408, 10.006443, 4.43064], [1.501408, 10.006443, 7.3844], [1.501408, 10.006443, 10.33816], [4.375224, 1.144055, 0.0], [4.375224, 1.144055, 2.95376], [4.375224, 1.144055, 5.90752], [4.375224, 1.144055, 8.86128], [-1.46109, 10.853336, 2.95376], [-1.46109, 10.853336, 5.90752], [-1.46109, 10.853336, 8.86128], [-0.026263, 4.848927, 1.47688], [-0.026263, 4.848927, 4.43064], [-0.026263, 4.848927, 7.3844], [2.89422, 7.009311, 1.47688], [2.89422, 7.009311, 4.43064], [2.89422, 7.009311, 7.3844], [2.89422, 7.009311, 10.33816], [0.15985, 1.788533, 11.84953], [0.15985, 1.788533, 14.872269], [0.15985, 1.788533, 17.895008], [2.67447, 1.894332, 11.84953], [2.67447, 1.894332, 14.872269], [2.67447, 1.894332, 17.895008], [2.67447, 1.894332, 0.0], [0.103557, 6.046515, 11.84953], [0.103557, 6.046515, 14.872269], [0.103557, 6.046515, 17.895008], [2.884004, 6.193272, 11.84953], [2.884004, 6.193272, 14.872269], [2.884004, 6.193272, 17.895008], [2.884004, 6.193272, 0.0], [0.131325, 9.831869, 11.84953], [0.131325, 9.831869, 14.872269], [0.131325, 9.831869, 17.895008], [2.664184, 9.924604, 11.84953], [2.664184, 9.924604, 14.872269], [2.664184, 9.924604, 17.895008], [2.664184, 9.924604, 0.0], [1.3569, 11.834962, 10.33816], [1.3569, 11.834962, 13.360899], [1.3569, 11.834962, 16.383638], [1.3569, 11.834962, 19.406377], [1.447358, 3.770588, 13.360899], [1.447358, 3.770588, 16.383638], [1.447358, 3.770588, 19.406377], [4.373419, 3.959601, 10.33816], [4.373419, 3.959601, 13.360899], [4.373419, 3.959601, 16.383638], [4.373419, 3.959601, 19.406377], [-1.195848, 7.972576, 13.360899], [-1.195848, 7.972576, 16.383638], [-1.195848, 7.972576, 19.406377], [1.287106, 8.108012, 10.33816], [1.287106, 8.108012, 13.360899], [1.287106, 8.108012, 16.383638], [1.287106, 8.108012, 19.406377], [-1.465964, 11.813845, 13.360899], [-1.465964, 11.813845, 16.383638], [-1.465964, 11.813845, 19.406377], [2.966669, 4.07, 11.84953], [2.966669, 4.07, 14.872269], [2.966669, 4.07, 17.895008], [-0.04586, 7.923644, 11.84953], [-0.04586, 7.923644, 14.872269], [-0.04586, 7.923644, 17.895008], [-0.04586, 7.923644, 0.0], [1.293832, 1.773036, 10.33816], [1.293832, 1.773036, 13.360899], [1.293832, 1.773036, 16.383638], [1.293832, 1.773036, 19.406377], [1.485024, 10.006735, 13.360899], [1.485024, 10.006735, 16.383638], [1.485024, 10.006735, 19.406377], [4.314647, 0.98351, 11.84953], [4.314647, 0.98351, 14.872269], [4.314647, 0.98351, 17.895008], [-1.50261, 10.774258, 11.84953], [-1.50261, 10.774258, 14.872269], [-1.50261, 10.774258, 17.895008], [-1.50261, 10.774258, 0.0], [0.042886, 4.99252, 10.33816], [0.042886, 4.99252, 13.360899], [0.042886, 4.99252, 16.383638], [0.042886, 4.99252, 19.406377], [2.939327, 7.235049, 13.360899], [2.939327, 7.235049, 16.383638], [2.939327, 7.235049, 19.406377]]}, "structure_after_relaxing_A": {"symbols": ["O", "O", "O", "O", "O", "O", "O", "O", "O", "O", "O", "O", "O", "O", "O", "O", "O", "O", "O", "O", "O", "O", "O", "O", "O", "O", "O", "O", "O", "O", "O", "O", "O", "O", "O", "O", "O", "O", "O", "O", "O", "O", "Al", "Al", "Al", "Al", "Al", "Al", "Al", "Al", "Al", "Al", "Ga", "Ga", "Ga", "Ga", "Ga", "Ga", "Ga", "Ga", "Ga", "Ga", "Ga", "Ga", "Ga", "Ga", "Ga", "Ga", "Ga", "Ga", "O", "O", "O", "O", "O", "O", "O", "O", "O", "O", "O", "O", "O", "O", "O", "O", "O", "O", "O", "O", "O", "O", "O", "O", "O", "O", "O", "O", "O", "O", "O", "O", "O", "O", "O", "O", "O", "O", "O", "O", "O", "O", "In", "In", "In", "Al", "Al", "Al", "Al", "Al", "Al", "Al", "Al", "Al", "Al", "Al", "Ga", "Ga", "Ga", "Ga", "Ga", "Ga", "Ga", "Ga", "Ga", "Ga", "Ga", "Ga", "Ga", "Ga"], "cell": [[5.809, 0.0, 0.0], [-2.925066, 11.899769, 0.0], [0.0, 0.0, 20.917746]], "positions": [[0.207127, 1.874324, -0.022438], [0.221256, 1.945187, 2.940259], [0.21836, 1.962715, 5.90752], [0.21858, 1.891668, 8.861345], [2.753888, 2.105595, 2.943384], [2.754704, 2.111545, 5.90752], [2.748759, 2.08455, 8.854538], [0.058895, 5.99352, 0.001333], [0.032476, 5.942412, 2.950884], [0.033759, 5.935364, 5.90752], [0.056278, 5.98904, 8.842828], [2.826731, 5.926013, 2.943337], [2.833933, 5.91884, 5.90752], [2.83974, 5.942791, 8.893007], [0.103384, 9.797325, -0.062564], [0.086328, 9.779406, 2.946409], [0.085036, 9.783703, 5.90752], [0.091375, 9.789161, 8.858349], [2.740672, 9.94757, 2.938492], [2.744145, 9.946777, 5.90752], [2.740171, 9.921562, 8.883274], [4.298621, 0.03986, 1.463885], [4.305986, 0.058262, 4.43064], [4.306895, 0.050473, 7.381544], [1.579704, 3.858952, 1.466069], [1.589529, 3.864084, 4.43064], [1.586659, 3.864777, 7.379242], [1.527508, 3.818505, 10.22347], [4.132692, 4.026402, 1.502155], [4.138182, 4.002829, 4.43064], [4.139359, 4.014872, 7.350823], [-1.272202, 7.866059, 1.45952], [-1.268801, 7.844284, 4.43064], [-1.273157, 7.855041, 7.383638], [-1.238381, 7.907469, 10.35295], [1.277791, 7.993399, 1.4594], [1.271935, 7.977441, 4.43064], [1.275504, 7.98461, 7.380228], [1.513466, 0.003997, 1.451191], [1.518174, 0.041953, 4.43064], [1.519775, 0.023634, 7.391074], [1.486104, -0.028116, 10.369314], [2.948843, 4.043503, 0.047666], [2.951598, 4.053061, 2.964075], [2.953981, 4.054633, 5.90752], [2.949369, 4.044668, 8.797467], [-0.095981, 7.822256, 2.948968], [-0.094406, 7.811038, 5.90752], [-0.08556, 7.851114, 8.854663], [1.387335, 1.888182, 1.452591], [1.396392, 1.922382, 4.43064], [1.392726, 1.898515, 7.391251], [1.513033, 10.005099, 1.440889], [1.501408, 10.006443, 4.43064], [1.504308, 10.008854, 7.389787], [1.508963, 10.008305, 10.382265], [4.351676, 1.086603, -0.044601], [4.373698, 1.13078, 2.939616], [4.375224, 1.144055, 5.90752], [4.360753, 1.120279, 8.873008], [-1.4591, 10.847595, 2.950008], [-1.46109, 10.853336, 5.90752], [-1.466897, 10.829126, 8.866544], [-0.029089, 4.870233, 1.462929], [-0.026263, 4.848927, 4.43064], [-0.027506, 4.862954, 7.389922], [2.896345, 7.009594, 1.458212], [2.89422, 7.009311, 4.43064], [2.893668, 7.010533, 7.387816], [2.915295, 7.110102, 10.329102], [0.174713, 1.860028, 11.852275], [0.15985, 1.788533, 14.872269], [0.160957, 1.838628, 17.903396], [2.687427, 1.922837, 11.857974], [2.67447, 1.894332, 14.872269], [2.68488, 1.912142, 17.89153], [2.748837, 2.076933, -0.01569], [0.059347, 5.979125, 11.830899], [0.103557, 6.046515, 14.872269], [0.064552, 5.990475, 17.927602], [2.859722, 6.166474, 11.890874], [2.884004, 6.193272, 14.872269], [2.859845, 6.165683, 17.864409], [2.835006, 5.94842, -0.052458], [0.111, 9.809866, 11.891576], [0.131325, 9.831869, 14.872269], [0.122323, 9.8186, 17.910522], [2.700489, 9.926633, 11.929819], [2.664184, 9.924604, 14.872269], [2.659841, 9.947912, 17.883447], [2.702567, 9.940886, -0.099236], [1.368039, 11.922288, 10.346496], [1.358441, 11.842183, 13.358391], [1.3569, 11.834962, 16.383638], [1.359073, 11.86131, 19.409914], [1.464702, 3.774922, 13.348859], [1.447358, 3.770588, 16.383638], [1.521836, 3.812922, 19.526291], [4.250883, 3.979, 10.133054], [4.369542, 3.939077, 13.34018], [4.373419, 3.959601, 16.383638], [4.242695, 3.988135, 19.616946], [-1.194093, 7.950563, 13.366477], [-1.195848, 7.972576, 16.383638], [-1.235064, 7.902313, 19.403999], [1.270805, 8.018238, 10.352837], [1.278968, 8.096029, 13.366633], [1.287106, 8.108012, 16.383638], [1.28587, 8.064151, 19.400187], [-1.459682, 11.841544, 13.37529], [-1.465964, 11.813845, 16.383638], [-1.437391, 11.873446, 19.38963], [2.990828, 4.079537, 11.794914], [2.966669, 4.07, 14.872269], [2.988586, 4.069016, 17.944395], [-0.067633, 7.874632, 11.848344], [-0.04586, 7.923644, 14.872269], [-0.06192, 7.88684, 17.911693], [-0.081874, 7.858086, -0.015756], [1.348155, 1.845096, 10.359229], [1.308072, 1.802976, 13.373361], [1.293832, 1.773036, 16.383638], [1.339453, 1.839828, 19.399695], [1.477995, 10.001389, 13.380714], [1.485024, 10.006735, 16.383638], [1.479591, 9.997503, 19.377396], [4.339524, 1.028087, 11.87636], [4.314647, 0.98351, 14.872269], [4.32855, 0.990465, 17.890158], [-1.484515, 10.804175, 11.869098], [-1.50261, 10.774258, 14.872269], [-1.500769, 10.785953, 17.903448], [-1.481847, 10.81504, -0.033436], [0.008876, 4.911054, 10.315449], [0.044218, 4.973443, 13.369753], [0.042886, 4.99252, 16.383638], [0.006211, 4.914638, 19.444241], [2.934229, 7.237565, 13.370025], [2.939327, 7.235049, 16.383638], [2.910402, 7.11718, 19.426765]]}}, "run_times": ["r²SCAN relaxation of a strained layer in the DFT code, 2 runs (20 atoms): 41 to 59 s each on 16 vCPUs (AMD EPYC).", "r²SCAN bands and permittivity of a strained layer in the DFT code, 2 runs (20 atoms): 255 to 622 s each on 16 vCPUs (AMD EPYC, Intel Xeon).", "r²SCAN, HSE06, dielectric-dependent hybrid and spin–orbit levels of a strained layer in the DFT code, 2 runs (20 atoms): 78 to 111 s each on 16 vCPUs (AMD EPYC, Intel Xeon).", "r²SCAN relaxation of the superlattice (140 atoms): 97 s on 16 vCPUs (AMD EPYC)."]}